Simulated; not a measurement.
{"formula": "CuZrF6", "space_group": "I4/mmm", "property": "magnetic ground state among collinear orders", "method": {"name": "r²SCAN+U (U = 3 eV on Cu)", "program": "dft", "known_error": "It can choose the wrong order, or give one to a crystal that really has none, and on three antiferromagnets of divalent Cu in our tests, r²SCAN with a U made the strongest coupling 1.3 to 1.9 times the measured one. Its competing phases and elements may have used any of our builds. Put on one zero, their energies agreed within 0.13 meV per atom in nine of ten, but about one magnetic run in fifty ended in another state."}, "notes": ["The moments are spins alone, and a site's is that within a sphere whose radius is about 0.4 of its atom's shortest bond.", "A label such as F1 counts that element's sites, in the structure's order.", "In our tests on five chlorides and bromides, the gap in r²SCAN with a U was up to 1.5 eV too narrow. We have tested no fluoride, whose gap may be several eV too narrow.", "With a U, an order of the d orbitals can distort a crystal far more than it really does."], "caution": "Some of these results are doubtful; see the notes after them.", "values": {"magnetic_order": "antiferromagnetic", "kind_of_order_is_decided_in_this_method": true, "net_moment_μB_per_formula_unit": 0.0, "site_moments_μB": {"Cu": [0.85, -0.85], "F1": [0.04, -0.04]}, "list_of_orders": [{"order": "the ground state's order (spins opposed in half of the Cu–Cu pairs at 5.65 Å and half at 5.75 Å)", "energy_meV_per_magnetic_atom": -1.3}, {"order": "spins opposed in all of the Cu–Cu pairs at 5.65 Å and none at 5.75 Å", "energy_meV_per_magnetic_atom": -0.1}, {"order": "spins opposed in half of the Cu–Cu pairs at 5.65 Å and all at 5.75 Å", "energy_meV_per_magnetic_atom": -0.1}, {"order": "parallel spins", "energy_meV_per_magnetic_atom": 0}]}, "structure": {"cell": {"a": 5.752, "c": 7.857}, "sites": [["Cu", "2a", 0, 0, 0], ["Zr", "2b", 0, 0, 0.5], ["F", "4e", 0, 0, 0.2412], ["F", "8h", 0.254, 0.254, 0]], "relaxed_in": "r²SCAN+U (U = 3 eV on Cu)", "starting_structure": "a calculated one from the Materials Project"}, "ground_state": {"method": "r²SCAN+U", "program": "dft", "energy_above_hull_meV_per_atom": 43}, "notes_on_the_results": {"notes": ["By their coarse meshes of k-points, the list's energies can be several meV off.", "The crystal's relaxation began in space group Fm-3m with 8 atoms in the primitive cell, and didn't keep that symmetry.", "Another structure of this formula, one from the Materials Project in space group P-1, lies 6 meV per atom below the crystal.", "Spins are opposed in half of the Cu–Cu pairs at 5.65 Å and in half at 5.75 Å. The spins form alternating (1 0 −1) layers, 4.6 Å apart. In the usual cubic axes of the undistorted crystal, they are (111) layers.", "This is the lowest state found from five collinear starts. The list's distances and energies, per Cu, are from rougher runs with fewer k-points, on the structure relaxed from parallel spins. With the full k-points, and relaxed only where that promised a gain, this state lies 1.3 meV per Cu below parallel spins. Relaxing this order promised next to no gain, so its structure is the one to which the parallel start relaxed. The list leaves out the state without moments, which lies at +1196.", "The electrons with a U may settle in several states, and this is the lowest that a search found in this cell. The orbitals with a U have less symmetry than the starting structure, and the atoms were free to follow. A run that starts from free atoms' orbitals, with high parallel spins, ends instead in a metal. That lies 75 meV per atom above the lowest state that a search of the orbitals finds, with both on a starting guess that a learned potential had relaxed and DFT hadn't."]}}